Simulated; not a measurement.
{"formula": "Cs2YbF5", "space_group": "C2/m", "property": "effective masses", "method": {"name": "r²SCAN without spin–orbit coupling or phonons, as the bare bands' conductivity masses, averaged over each edge's carriers at 300 K", "program": "The DFT code and BoltzTraP2 26.3.1"}, "notes": ["A carrier's mass is the harmonic mean over directions.", "The distance to the next band is the least at one k-point, among the states within 0.1 eV of the edge.", "A density-of-states mass is that of one band with both spins which would hold as many carriers.", "Spin–orbit coupling on its heavy atoms can change the masses markedly.", "The moments are held in their order, which a real crystal may have lost at 300 K. Another order, even of nearly the same energy, can halve or double a heavy mass.", "Values are capped at 50 mₑ. A heavier mass is only rough, and the interpolation's noise can make it far too light.", "Coordinates of k are in the reciprocal axes of the conventional cell.", "The remaining notes are on the crystal's structure and ground state.", "r²SCAN binds trivalent Yb too weakly, by about 0.6 eV for each Yb atom beyond its usual error, and divalent YbCl₂ by 0.4, in our tests against measurement. It also puts Yb's filled 4f levels too high, which narrows the gap of a compound of divalent Yb or closes it.", "Beside the open 4f shell of trivalent Ce, Eu or Yb, the gap in r²SCAN usually opens at the 4f levels, and was 4 to 8 times too narrow in our tests on five oxides.", "With spin–orbit coupling a gap in r²SCAN is usually too narrow, so it needn't be nearer the real one than the gap without.", "r²SCAN can choose the wrong magnetic order, or give one to a crystal that really has none."], "caution": "Some of these results are doubtful; see the notes after them.", "structure": {"cell": {"a": 14.819, "b": 6.385, "c": 8.15, "beta": 120.06}, "sites": [["Cs", "4i", 0.0211, 0, 0.7553], ["Cs", "4i", 0.3312, 0, 0.7216], ["Yb", "4i", 0.3155, 0, 0.2176], ["F", "4e", 0.25, 0.25, 0], ["F", "4i", 0.1666, 0, 0.2001], ["F", "4i", 0.4399, 0, 0.1599], ["F", "8j", 0.1328, 0.2591, 0.5797]], "relaxed_in": "r²SCAN", "starting_structure": "a guess, made by putting other elements into another crystal's structure, and relaxing or resizing it with learned potentials"}, "values": {"electron_mass_mₑ": "over 50", "electron_masses_by_direction_mₑ": {"along b": 25, "across that direction": "over 50"}, "electron_density_of_states_mass_mₑ": 18, "effective_density_of_conduction_states_at_300_K_per_cm3": 1.9e+21, "conduction_bottom_at": "zone-boundary point k = (1, 0, 0)", "distance_to_the_next_conduction_band_of_its_spin_eV": 0.0, "distance_to_the_conduction_bottom_of_the_other_spin_eV": 4.46, "hole_mass_mₑ": "over 50", "hole_masses_by_direction_mₑ": {"along b": 46, "at 8° from a": "over 50", "at 8° from the normal to the ab plane": "over 50"}, "hole_density_of_states_mass_mₑ": 24, "effective_density_of_valence_states_at_300_K_per_cm3": 2.9e+21, "valence_top_at": "zone-boundary point k = (0, 0, 0.5)", "distance_to_the_next_valence_band_of_its_spin_eV": 0.0, "distance_to_the_valence_top_of_the_other_spin_eV": 0.94}, "ground_state": {"method": "r²SCAN", "program": "dft", "energy_above_hull_meV_per_atom": 0, "magnetic_order": "ferromagnetic", "kind_of_order_is_decided_in_this_method": false}, "notes_on_the_results": {"notes": ["The conduction band comes within 0.02 eV of its bottom at the zone-boundary point k = (0, 0, 0.5) too.", "Electrons, whose edge lies at the zone-boundary point k = (1, 0, 0): 24.7 mₑ along b and over 4500 across that direction, with a harmonic mean of 73. Their band comes within 0.02 eV of that edge at the zone-boundary point k = (0, 0, 0.5), where the gap counts as direct. Their density-of-states mass, that of one band with both spins which would hold as many carriers as all their valleys do, is 17.6 mₑ. At the edge's own wavevector, the next band of its spin lies 0.09 eV higher. Among the states within 0.1 eV of the edge, that vertical distance falls to zero. The other spin's edge lies about 4.46 eV higher.", "Holes, whose edge lies at the zone-boundary point k = (0, 0, 0.5): 45.5 mₑ along b, 2000 at 8° from a and 5900 at 8° from the normal to the ab plane, with a harmonic mean of 130. Their density-of-states mass, that of one band with both spins which would hold as many carriers as all their valleys do, is 23.9 mₑ. At the edge's own wavevector, the next band of its spin lies 0.02 eV lower. Among the states within 0.1 eV of the edge, that vertical distance falls to zero. The other spin's edge lies about 0.94 eV lower.", "HSE06 puts the conduction bottom at zone-boundary point k = (1, 0, −0.5), so the electrons' masses may differ from these.", "HSE06 puts the valence top at zone-boundary point k = (1, 0, −0.5), so the holes' masses may differ from these.", "The gap of these bands, 1.14 eV, is well under HSE06's, 6.63, so their edges may be other states than the real ones, or have other shapes.", "The remaining notes are on the crystal's structure and ground state.", "The magnetic order is undecided, since the lowest states are too close to rank with confidence.", "The gap depends on the order: in r²SCAN and on the same k-points, another state, with opposed spins and no net moment, has a gap that is 0.08 eV wider."], "on_the_method": {"known_error": "We have no test on magnets or on bands as narrow as its electrons' and holes', whose masses depend strongly on the functional, and whose real carriers often hop as small polarons."}}, "run_times": {"this_property": ["r²SCAN single point with band energies, 5 runs (16 atoms, 120 k-points, spin-polarised): from 16 s (bands at 50 k-points) to 73 s (bands at 320 k-points) on 16 vCPUs, summing to 3.7 min.", "BoltzTraP2, band interpolation and Boltzmann transport (16 atoms, 8 bands, 98 irreducible k-points): 5 s on 4 vCPUs (Intel Xeon).", "Together these used 60 vCPU-minutes."]}}